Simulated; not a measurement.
{"formula": "KH2PO3S", "space_group": "Cm", "property": "refractive index and optical absorption", "method": {"name": "r²SCAN by independent particles, moved to HSE06's gap, without excitons, local fields, phonons or spin–orbit coupling", "program": "dft", "known_error": "In our tests on 54 crystals with direct gaps over 1.2 eV, it missed the refractive index measured below the gap by 3% on average, while Abbe numbers were about a quarter too high, and absorption near the edge was often only half the measured."}, "notes": ["Local fields, which are strong in a molecule or a molecular ion, would lower the index most along its bonds, and can halve the birefringence.", "The remaining notes are on the crystal's structure and ground state.", "The gap in r²SCAN is typically 20 to 30% too narrow, by our tests."], "structure": {"cell": {"a": 6.51, "b": 6.311, "c": 5.925, "beta": 109.51}, "sites": [["K", "2a", 0, 0, 0], ["H", "4b", 0.1734, 0.1906, 0.5808], ["P", "2a", 0.5003, 0, 0.5001], ["O", "2a", 0.2612, 0, 0.4854], ["O", "4b", 0.1133, 0.305, 0.6627], ["S", "2a", 0.5461, 0, 0.1871]], "relaxed_in": "r²SCAN", "starting_structure": "a measured one from the Crystallography Open Database"}, "values": {"refractive_index_at_long_wavelengths": 1.67, "electronic_permittivity": 2.78, "refractive_index_at_589_nm": 1.69, "refractive_index_at_589_nm_by_polarisation": {"at 34° from a": 1.63, "along b": 1.65, "at 14° from c": 1.78}, "birefringence_at_long_wavelengths": 0.136, "birefringence_at_589_nm": 0.146, "abbe_number": 45, "onset_of_direct_absorption_at_1_per_μm_eV": 6.12, "onset_above_band_gap_eV": 0.12, "onset_of_direct_absorption_at_10_per_μm_eV": 7.0, "direct_absorption_at_589_nm_per_μm": 0, "efficiency_of_an_ideal_solar_cell_0.5_μm_thick_by_direct_absorption_percent": 0.0}, "ground_state": {"method": "r²SCAN", "program": "dft", "energy_above_hull_meV_per_atom": 0, "magnetic_order": "none"}, "notes_on_the_results": {"notes": ["Every transition is moved up by 0.71 eV, which makes the least direct gap 6.05 eV, as in HSE06. The band gap in HSE06 is 6.00 eV, and without phonons nothing is absorbed between the two.", "The transition across r²SCAN's least direct gap, at Γ, is allowed: its Kane energy 2|p|²/m is 1.24 eV, as a mean over polarisations. Another strong transition lies only 0.05 eV higher, and isn't counted.", "Some polarisation reaches 1 per μm at 6.07 eV, and at 6.88 eV all of them do, a spread of 0.81 eV. The first polarisation lies nearly perpendicular to the bc plane and the last at 8° from c, 89° apart.", "Up to 13 eV, the mean ε₂, smoothed, has peaks of 3.5 at 7.9 eV and 3.9 at 9.3 eV.", "The onsets share the error of HSE06's gap. In our tests on crystals other than halides to which it gave 4 to 6 eV, HSE06 missed 14 measured band gaps by 0.4 eV on average, nearly always too narrow, and 28 edges of absorption by as much, either way."]}, "run_times": {"this_property": ["HSE06 single point with band energies (8 atoms, 45 k-points, bands at 6 k-points): 15 s on 16 vCPUs (AMD EPYC).", "r²SCAN single point with independent-particle optics, 2 runs (8 atoms, 144 k-points): 16 s (1 k-point for the optics, 16 empty bands) and 2.0 min (26 empty bands) on 4 vCPUs (AMD EPYC).", "Together these used 13 vCPU-minutes."]}}